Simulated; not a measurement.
{"fragment": "NCCN", "formula": "C2N2", "face": "Rh(111)", "about": "Part of a survey of atoms and small clusters of C, B, Si and P, some with N or O, which a precursor or co-reactant might leave in the thermal atomic layer deposition of Rh on itself. The slab was cut from the crystal at rev-vdW-DF2's lattice (a = 3.811 Å), and is 6.6 Å thick, with its lowest 50% of atoms held. In rev-vdW-DF2's tests of this slab with Cl, CO and an adatom, a finer k-mesh than the energies' moved an energy of adsorption by up to 0.01 eV (0.6%), a wider cell (where the site was the same) by 0.04 eV (2.1%), and more held layers by 0.06 eV (3.0%), where the percentages are of those energies' mean size. The clean slab has no moment in rev-vdW-DF2, but r²SCAN+rVV10 has a magnetic state that is 3 meV an atom lower, which isn't used.", "method": "Plane-wave PAW DFT. rev-vdW-DF2 made the structures and vibrations, from starts that learned potentials proposed, and r²SCAN+rVV10, optB88-vdW and RPBE are single points on those structures. optB88-vdW is close kin to rev-vdW-DF2, so their agreement shows little, and RPBE has no dispersion, so it binds large fragments too weakly. A star marks what is adsorbed. Each fragment is alone in its cell on a clean face, where a film that grows is crowded and rough. Energies are electronic, with no zero-point energy unless they say so. The slab is Rh64, with its lowest 32 atoms held, in a cell of 1.01 nm² by 22.5 Å, with a dipole correction. Its k-mesh is 2×2 shifted for structures and 3×3 shifted for energies, which are extrapolated from a Gaussian smearing of 0.2 eV. Each energy had a search for lower electronic states. rev-vdW-DF2's also tested for a magnet, and the other methods have spin only where it found one. Free molecules and solids were relaxed in rev-vdW-DF2 too, in cells and meshes of their own, and each method has one cutoff for them and the slab. Atoms count as bonded within 1.22 times the sum of their covalent radii plus 0.1 Å, and hollows of different stacking aren't told apart. Wavenumbers are with the slab held still, so by the reduced mass the stretch of a bond to one of its atoms is too low, by up to about half where that atom is much the lighter.", "search": "The learned potential PET-MAD relaxed 112 starts, which were made by docking it at random sites. It then tried 64 changes to the lowest. Another learned potential relaxed 144 more starts. DFT relaxed 5 of the proposed structures.", "known_errors": ["Against 9 binding energies of H, O and small molecules on Ru, Rh and Ir, derived from measurements, the mean absolute error was 0.33 eV (29% of the mean size) in rev-vdW-DF2, 0.49 (43%) in r²SCAN+rVV10, 0.33 (29%) in optB88-vdW and 0.29 (25%) in RPBE. In rev-vdW-DF2, all of them were too strong. RPBE's error is mostly that of NH₃ and two alkanes, which it binds too weakly or not at all. In rev-vdW-DF2, 7 differences between them of over 0.2 eV (0.61 on average) were 25% off, and 100% had the right sign. So rev-vdW-DF2 missed our pass mark (0.2 eV and 25%, with differences under 50% off and 85% right in sign). Trends between faces are barely tested. No measured case had a halogen, a precursor or a large ligand, or was on Mo or a compound.", "No measured case had B, Si, P, a bare cluster or a C–C scission, and the error in an energy of formation grows with each atom.", "A random 75 early fragments were searched again, about three times as hard and from another seed. In rev-vdW-DF2 that found a state over 0.1 eV lower (3% of a mean formation energy) in 6 of them, by at most 0.8 eV. The larger ones among them had had about 50 to 65 starts on PET-MAD, where later ones have 112."], "formation_energy_eV": {"reaction": "2 NH3(g) + 2 CH4(g) → NCCN* + 7 H2(g)", "rev-vdW-DF2": 5.08, "r²SCAN+rVV10": 5.58, "optB88-vdW": 4.94, "RPBE": 6.0, "range": "1.06 eV, 20% of their mean size (0.64 eV without RPBE)", "signs": "agree"}, "in_rev-vdW-DF2": {"bonded": "N to 2 Rh; C to 2 Rh", "bonds_to_the_slab_Å": {"N1–Rh(s)": [1.98, 2.12], "C2–Rh(s)": [2.02, 2.15]}, "own_bonds_Å": {"N1–C2": 1.33, "C2–C3": 1.42, "C3–N4": 1.17}, "bader_charge_e": -0.66, "bader_charges_e": {"N1": -0.85, "C2": 0.37, "C3": 0.87, "N4": -1.05}, "work_function_eV": {"clean": 5.43, "with_it": 6.16}, "d_band_centre_of_the_bonded_atoms_when_clean_eV": -1.77, "largest_move_of_a_slab_atom_Å": 0.11, "wavenumbers_cm-1": "54 75 173 242 292 330 421 480 617 905 1302 2189", "poses_and_their_eV_above_it_on_the_structures_mesh": [["N to 2 Rh; C to 2 Rh", 0.0], ["N to 1 Rh; C to 1 Rh; C to 2 Rh; N to 2 Rh", 0.02], ["N to 2 Rh; C to 2 Rh; C to 1 Rh; N to 1 Rh", 0.03], ["N to 2 Rh (×2); C to 2 Rh (×2)", 0.03]], "structure_Å": "N1 0.00 0.00 1.63; C2 1.33 -0.06 1.65; C3 2.15 0.22 2.78; N4 2.88 0.42 3.67; Rh(s) -0.68 -1.06 0.10; Rh(s) 0.70 1.30 0.11; Rh(s) 2.10 -1.07 0.08"}, "run_times": ["a search for a fragment's poses with the learned potential PET-MAD (68 atoms): 503 s on 16 vCPUs (Intel Xeon).", "relaxations with a learned potential, and not DFT (68 atoms): 13 s on one shared H100.", "rev-vdW-DF2 relaxation of a slab, 6 runs (64 to 68 atoms): 27 to 242 s each on 16 vCPUs (AMD EPYC, Intel Xeon).", "rev-vdW-DF2 single point on a slab, with a search for lower electronic states, 4 runs (64 to 68 atoms): 21 to 264 s each on 16 vCPUs (AMD EPYC).", "r²SCAN+rVV10 single point on a slab, with a search for lower electronic states, 2 runs (64 to 68 atoms): 103 to 149 s each on 16 vCPUs (AMD EPYC).", "optB88-vdW single point on a slab, with a search for lower electronic states, 2 runs (64 to 68 atoms): 43 to 95 s each on 16 vCPUs (AMD EPYC, Intel Xeon).", "RPBE single point on a slab, with a search for lower electronic states, 2 runs (64 to 68 atoms): 26 to 43 s each on 16 vCPUs (AMD EPYC).", "rev-vdW-DF2 force constants of an adsorbate by finite differences in the DFT code (68 atoms): 754 s on 16 vCPUs (Intel Xeon)."]}